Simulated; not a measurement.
{"formula": "RbSrBiBr6", "space_group": "P-31c", "property": "Bader charges", "method": {"name": "r²SCAN+rVV10, with Bader's analysis of the density", "program": "our DFT code", "known_error": "In our tests on over 100 crystals, our DFT code's and VASP's mean charges of an element differed by 0.01 e in the median, and by about 0.3 e at most, in perchlorates, where our DFT code's match a calculation with all the electrons."}, "notes": ["A Bader charge is not an oxidation state: in a salt it's usually smaller, and in an alloy it also counts how the atoms share the space.", "Our own script averages the atoms' charges, and gives any maximum of the density on a bond between two like atoms of a non-metal or metalloid to those atoms.", "The values leave out spin–orbit coupling.", "The remaining notes are on the crystal's structure and ground state.", "Without spin–orbit coupling, the gap in r²SCAN+rVV10 of a compound of Pb, Bi or Po can be far wider than the real one, as it is in PbTe and Bi₂Te₃.", "With spin–orbit coupling a gap in r²SCAN+rVV10 is usually too narrow, so it needn't be nearer the real one than the gap without."], "structure": {"cell": {"a": 7.692, "c": 13.911}, "sites": [["Rb", "2b", 0, 0, 0], ["Sr", "2c", "1/3", "2/3", 0.25], ["Bi", "2d", "2/3", "1/3", 0.25], ["Br", "12i", 0.0167, 0.38, 0.6294]], "relaxed_in": "r²SCAN+rVV10", "starting_structure": "a calculated one from the Alexandria database"}, "values": {"mean_charges_e": {"Rb": 0.86, "Sr": 1.59, "Bi": 1.55, "Br": -0.67}, "mean_basin_volumes_Å3": {"Rb": 29.7, "Sr": 19.7, "Bi": 22.0, "Br": 45.0}}, "ground_state": {"method": "r²SCAN+rVV10", "program": "our DFT code", "energy_above_hull_meV_per_atom": 38, "magnetic_order": "none"}, "notes_on_the_results": {"notes": ["The basins leave out 4% of the cell, where the density is under 0.001 electrons per bohr³."]}, "run_times": {"this_property": ["Our DFT code, r²SCAN+rVV10 single point with Bader charges (18 atoms, 75 k-points): 17 s on 16 vCPUs (Intel Xeon)."]}}